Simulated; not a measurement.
{"formula": "ScZnIn2", "space_group": "P4/mmm", "property": "core-level shift in X-ray photoemission", "of": {"line": "In 3d", "reference": "indium, in space group 139"}, "method": {"name": "r²SCAN without spin–orbit coupling, with a core electron lifted to the Fermi level on one atom in a supercell of 32 atoms, and the valence electrons relaxed (ΔSCF). Our own script subtracts the reference crystal's result", "program": "VASP 6.6.1", "known_error": "In our tests on 43 lines of metals it missed the measured shifts by 0.3 eV on average, and Pd's and Pt's in intermetallics were about 0.6 too high."}, "notes": ["A positive shift is a higher binding energy than the reference's. The initial-state part is from the level's depth in the ground state, and the screening part is positive where the hole is screened less well than in the reference. Satellites, vibrations and surfaces are left out.", "The level's depth is from the crystal's own cell, and the screening part from two runs of the supercell with the same settings, with the hole and without. There the hole's atom is a species of its own, and the others may have softer PAW files.", "The reference was calculated at its measured structure."], "values": {"binding_energy_from_the_fermi_level_eV": 443.75, "binding_energy_shift_eV": -0.15, "initial_state_part_eV": -0.12, "screening_part_eV": -0.03, "counted_from": "the Fermi level", "reference_counted_from": "the Fermi level"}, "structure": {"cell": {"a": 4.347, "c": 4.287}, "sites": [["Sc", "1a", 0, 0, 0], ["Zn", "1c", 0.5, 0.5, 0], ["In", "2e", 0, 0.5, 0.5]], "relaxed_in": "r²SCAN", "starting_structure": "a calculated one from the Alexandria database"}, "ground_state": {"method": "r²SCAN", "program": "our DFT code", "energy_above_hull_meV_per_atom": 0, "magnetic_order": "none"}, "repeats": [{"of": "a core-hole calculation", "report": ["Binding energies of In 3d5/2 by our DFT code in r²SCAN, with a hole in the same supercell and on the same scale: In 443.75 eV. Their zero is corrected by VASP's finer mesh of k-points, so this doesn't check where that lies. Less VASP's initial-state estimate, they leave a mean screening shift of −0.04 eV. Whether the crystal is treated as a metal is taken from VASP.", "The second screening shift is our DFT code's whole shift less VASP's initial-state estimate, so it includes any difference between the codes' ground-state levels."], "run_times": {"this_calculation": ["Our DFT code, r²SCAN ΔSCF core-level binding energy from a ground state and a core-hole run, 2 runs: 18 s (27 atoms, 75 k-points) and 50 s (32 atoms, 36 k-points) on 16 vCPUs."]}}], "run_times": {"this_property": ["Its runs, timed or not, include those on its reference."]}}